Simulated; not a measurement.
{"formula": "Y12Cu5Bi", "space_group": "Immm", "property": "relaxed structure and formation energy", "method": {"name": "r²SCAN", "program": "dft", "known_error": "On alloys and other crystals with few anions or none in our tests, it missed measured formation enthalpies by 0.05 eV per atom and volumes by 1.5% on average. Its competing phases and elements may have used any of our builds. Put on one zero, their energies agreed within 0.13 meV per atom in nine of ten, but about one magnetic run in fifty ended in another state."}, "notes": ["A learned potential took the relaxation's first steps, and DFT finished it. No distortion of lower symmetry was looked for, except any that an order of spins or orbitals brings, so the crystal may be unstable against one.", "The values with spin–orbit coupling rest on a further run, with no atom moved and the spins started along c. All the others leave it out.", "The hull is built from a list of measured and predicted phases of these elements, in the same method. Most of those were relaxed by a learned potential and then loosely by DFT, which in a few left the potential's cell as it was.", "In our tests the cohesive energies of 22 transition metals missed by 0.4 eV per atom on average, and a compound carries its elements' errors in proportion.", "Without spin–orbit coupling, which lowers free atoms of Tl, Pb, Bi and Po, the cohesive energy is too high.", "The states at the Fermi level are averaged over about 0.1 eV.", "A label such as Y1 counts that element's sites, in the structure's order.", "The formation energy is relative to hcp Y (ferromagnetic in r²SCAN, unlike the real metal; the moments lower that metal by about 40 meV per Y atom), fcc Cu and rhombohedral Bi.", "Our list of phases has no other structure of this formula, so none was compared."], "caution": "Some of these results are doubtful; see the notes after them.", "values": {"formation_energy_eV_per_atom": -0.243, "energy_above_hull_meV_per_atom": 21, "cohesive_energy_eV_per_atom": 4.2, "band_gap_eV": 0.0, "states_at_fermi_level_per_eV_per_atom": 0.79, "unenhanced_sommerfeld_coefficient_mJ_per_K2_per_mol_of_atoms": 1.87, "density_g_per_cm3": 5.59, "volume_Å3_per_atom": 26.28, "magnetic_order": "ferromagnetic", "kind_of_order_is_decided_in_this_method": false, "net_moment_μB_per_formula_unit": 0.92, "formation_energy_with_spin_orbit_eV_per_atom": -0.238, "band_gap_with_spin_orbit_eV": 0.0, "dimensions_of_bonding": 3, "is_polar": false, "nearest_neighbours_Å": {"Cu–Cu": 2.45, "Y–Cu": 2.74, "Y–Bi": 3.46}, "neighbours": {"Y1": "3 Cu (1 at 2.76, 1 at 2.91 and 1 at 3.42 Å, the nearest two 77° apart), 1 Bi at 3.48 Å and 9 Y at 3.50 to 3.78 Å", "Y2": "3 Cu (1 at 2.74 and 2 at 2.93 Å), 1 Bi at 3.46 Å and 10 Y at 3.50 to 3.75 Å", "Y3": "4 Cu (2 at 2.94, 1 at 3.22 and 1 at 3.25 Å), 9 Y at 3.47 to 3.77 Å and 1 Bi at 3.72 Å", "Cu1": "8 Y (4 at 2.91 and 4 at 3.22 Å)", "Cu2": "1 Cu at 2.65 Å and 8 Y (2 at 2.76, 4 at 2.93 and 2 at 3.25 Å)", "Cu3": "1 Cu at 2.45 Å and 8 Y (2 at 2.74, 4 at 2.94 and 2 at 3.42 Å)", "Bi": "12 Y (4 at 3.46, 4 at 3.48 and 4 at 3.72 Å) [icosahedron]"}, "lowest_mixture_of_other_formulas": [{"formula": "YCu", "space_group": "Pnma", "share_of_atoms": 0.5, "formation_energy_eV_per_atom": -0.242, "structure_is_from": "the Materials Project"}, {"formula": "Y", "share_of_atoms": 0.278}, {"formula": "Y5CuBi2", "space_group": "Pnma", "share_of_atoms": 0.222, "formation_energy_eV_per_atom": -0.645, "structure_is_by_analogy": true}], "energy_above_that_mixture_meV_per_atom": 21}, "structure": {"cell": {"a": 9.478, "b": 9.717, "c": 10.274}, "sites": [["Y", "8l", 0, 0.1944, 0.2153], ["Y", "8m", 0.3072, 0, 0.3178], ["Y", "8n", 0.286, 0.1788, 0], ["Cu", "2a", 0, 0, 0], ["Cu", "4g", 0, 0.3636, 0], ["Cu", "4j", 0.5, 0, 0.1192], ["Bi", "2c", 0.5, 0.5, 0]], "relaxed_in": "r²SCAN", "before_relaxation": {"source": "a calculated one from the Alexandria database", "space_group": "Immm", "cell": {"a": 9.471, "b": 9.693, "c": 10.339}, "sites": [["Y", "8l", 0, 0.1924, 0.2226], ["Y", "8m", 0.308, 0, 0.3174], ["Y", "8n", 0.2802, 0.1795, 0], ["Cu", "2a", 0, 0, 0], ["Cu", "4g", 0, 0.3577, 0], ["Cu", "4j", 0.5, 0, 0.1181], ["Bi", "2c", 0.5, 0.5, 0]]}}, "notes_on_the_results": {"notes": ["Its moments are too faint for the states to be ranked, so the kind of order isn't decided.", "The relaxed crystal is itself among the listed phases, one from Alexandria.", "DFT often gives a metal weak moments that the real one lacks, so this one's may not be real.", "Its states at the Fermi level have no value with spin–orbit coupling, since the ground state and the further runs with it and without it don't all have the same net moment, which may or may not be the coupling's doing."]}, "run_times": {"relaxation_and_ground_state": ["The learned potential PET-MAD, first guess at the structure, which DFT may not use (18 atoms): 11 s on 4 vCPUs (AMD EPYC).", "r²SCAN single point, 2 runs (18 atoms): 29 s (4×4×4 k-mesh, light settings) and 65 s (3×3×3 k-mesh, spin-polarised) on 4 vCPUs.", "r²SCAN single point, 9 runs (18 atoms, spin-polarised): from 11 s to 86 s (both of those: 4×4×4 k-mesh, light settings) on 16 vCPUs (AMD EPYC), summing to 6.8 min.", "r²SCAN relaxation (18 atoms, 96 k-points, spin-polarised, 5 steps): 89 s on 16 vCPUs (AMD EPYC).", "r²SCAN single point with band energies (18 atoms, 192 k-points, bands at 107 k-points, spin-polarised): 2.6 min on 16 vCPUs (AMD EPYC).", "r²SCAN single point with density of states (18 atoms, 45 k-points, 360-point k-mesh for the density of states, spin-polarised): 33 s on 16 vCPUs (AMD EPYC).", "r²SCAN+SOC single point with density of states (18 atoms, 45 k-points, 360-point k-mesh for the density of states): 2.0 min on 16 vCPUs (AMD EPYC).", "Together these used 3.7 vCPU-hours."]}}